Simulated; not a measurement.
{"material": "amorphous Hf₈₃Zr₁₇ oxide", "family": "amorphous high-κ oxides", "design": {"base": "Hf", "second": "Zr", "second_percent": 17, "third": null, "third_percent": 0, "fourth": null, "fourth_percent": 0, "nitrogen": 0}, "nominal_atomic_percent": {"Hf": 27.67, "O": 66.67, "Zr": 5.67}, "method": "One cell of this glass, which learned potentials quenched from the melt and DFT then relaxed. One cell's values scatter about the glass's. Springs kept the hot anions from pairing. So fast a quench leaves more disorder than a real glass has, and the composition may really crystallise or unmix. VASP then calculated the cells in r²SCAN+rVV10 at one k-point, without spin. A cell counts as relaxed if no force is over 0.15 eV/Å. A learned potential proposes how the ions follow a strain or a field, and directions in which it slides are pinned. That can leave one cell's modulus a fifth too high. The moduli are Voigt's averages, an upper bound. Neighbours are counted within 1.32 times the cation's usual distance to its three nearest anions, and their means are over the cations. The mean bond length averages each kind of bond's median. The formation energy is from the elements' crystals and molecules, whose runs had their own cutoff and k-meshes, with no correction. The electrons' responses are plain r²SCAN's. The spectrum is of independent electrons on a finer mesh, with the empty bands raised by HSE06's shift. Tauc's line is fitted where α is 30,000 to 200,000 per cm, and no gap is given where it ends well below the cells' lowest transitions. The index is at 633 nm, from ε∞ in a finite field, with that spectrum's dispersion.", "check_against_measurements": {"summary": "Against measurements on dense films and bulk glasses of oxides and oxynitrides, this method's mean error, and its root-mean-square error in a change, were: density 1% low and 5% (45 cases); Young's modulus 18% low and 21% (29 cases); index 1% high and 3% (34 cases); dielectric constant κ 3% low and 37% (76 cases); Tauc gap 13% low and 23% (31 cases, and 1 with no value). Over amorphous materials of all sorts, they were 1% high and 2% for 50 bond lengths, and 1% high and 13% for 53 coordination numbers. No formation energy or thermal conductivity was compared.", "properties": {"density": {"bar": "met", "least_change_taken_as_resolved": "12%"}, "Young's modulus": {"bar": "missed, with an error in a change of 21% (23% among films), against a bar of 11% and 64% for predicting no change", "least_change_taken_as_resolved": "26%"}, "refractive index": {"bar": "missed, with an error in a change of 4.1% among films, against a bar of 3.5% and 19% for predicting no change", "least_change_taken_as_resolved": "7%"}, "dielectric constant κ": {"bar": "missed, with an error in a change of 37% (45% among films), against a bar of 15% and 90% for predicting no change", "least_change_taken_as_resolved": "57%"}, "Tauc gap": {"bar": "missed, with an error in a change of 23%, against a bar of 9% and 39% for predicting no change", "least_change_taken_as_resolved": "26%"}, "mean bond length": {"bar": "missed, with an error in a change of 2.7% among films, against a bar of 2% and 22% for predicting no change", "least_change_taken_as_resolved": "4%"}, "mean coordination number": {"bar": "missed, with an error in a change of 13% (15% among films), against a bar of 10% and 69% for predicting no change", "least_change_taken_as_resolved": "17%"}}}, "atoms_in_the_cell": {"Hf": 28, "O": 68, "Zr": 6}, "density_g_per_cm3": 8.928, "youngs_modulus_gpa": 132.107, "mean_coordination": 6.559, "mean_bond_length_angstrom": 2.119, "formation_energy_ev_per_atom": -3.701, "static_dielectric_constant": 20.428, "refractive_index": 2.13, "tauc_gap_ev": 5.172, "bulk_modulus_gpa": 143.104, "shear_modulus_gpa": 49.069, "electronic_dielectric_constant": 4.4, "hse06_gap_between_levels_at_gamma_ev": 5.025, "failures": [], "structure_from_the_learned_potential": {"cubic_cell_side_angstrom": 10.745, "positions_angstrom": {"Hf": [[6.369, 6.901, 7.683], [2.429, 2.35, 7.588], [0.654, 1.943, 4.071], [0.962, 9.226, 4.166], [0.412, 10.479, 7.288], [5.911, 3.222, 6.762], [8.261, 5.652, 10.025], [2.373, 0.238, 9.962], [3.345, 10.193, 2.106], [3.847, 6.962, 3.662], [6.193, 7.46, 0.841], [8.563, 1.018, 5.765], [3.376, 5.12, 0.976], [7.987, 2.356, 9.344], [8.741, 3.308, 1.77], [0.522, 4.64, 10.053], [8.271, 5.414, 4.548], [0.468, 5.471, 2.351], [3.868, 0.841, 5.006], [5.844, 3.65, 3.252], [10.139, 3.624, 6.996], [8.486, 9.186, 8.715], [6.911, 0.244, 2.597], [3.184, 8.625, 7.567], [10.321, 0.286, 0.881], [9.034, 8.398, 1.903], [0.649, 7.918, 10.102], [3.17, 5.46, 8.39]], "O": [[10.501, 8.821, 8.33], [1.116, 4.446, 5.966], [6.57, 1.202, 6.08], [2.156, 6.146, 10.22], [2.362, 8.934, 9.417], [4.903, 0.204, 3.314], [10.318, 6.323, 9.57], [2.695, 8.634, 3.287], [6.026, 2.6, 8.823], [1.803, 6.925, 7.764], [9.14, 1.882, 0.196], [7.137, 8.839, 10.324], [1.625, 3.606, 3.512], [4.3, 6.871, 7.514], [9.756, 4.53, 3.367], [7.095, 6.659, 5.762], [4.212, 9.908, 6.164], [4.346, 1.628, 6.945], [4.591, 5.083, 3.991], [1.597, 10.138, 0.973], [6.448, 4.933, 7.647], [2.326, 0.203, 7.818], [7.075, 9.033, 6.901], [3.615, 0.928, 0.789], [4.11, 4.472, 9.9], [0.406, 0.495, 9.73], [6.265, 6.352, 9.911], [7.358, 4.783, 2.672], [1.505, 8.959, 6.193], [7.365, 2.171, 2.935], [7.274, 0.253, 8.99], [7.839, 10.419, 4.369], [6.953, 8.76, 2.422], [9.124, 10.695, 7.326], [2.277, 2.087, 5.496], [2.38, 6.014, 2.528], [4.691, 9.063, 0.971], [6.931, 3.941, 5.107], [4.723, 6.462, 1.751], [10.706, 0.106, 5.226], [9.495, 3.961, 8.98], [8.13, 6.793, 0.919], [1.464, 4.157, 8.358], [5.047, 9.009, 8.548], [2.715, 6.262, 5.23], [3.757, 4.033, 6.982], [0.402, 7.263, 4.257], [1.521, 4.187, 0.993], [8.206, 7.182, 8.517], [6.198, 1.149, 0.73], [5.241, 8.109, 4.397], [9.608, 5.477, 6.168], [2.767, 2.267, 9.578], [8.465, 10.455, 1.501], [9.782, 9.086, 10.699], [7.508, 3.821, 0.012], [0.427, 1.908, 7.396], [8.29, 2.602, 7.267], [4.589, 3.527, 1.56], [0.094, 7.199, 1.362], [4.626, 2.695, 4.641], [10.453, 9.633, 2.702], [2.194, 0.362, 3.693], [9.821, 4.725, 0.796], [8.546, 7.319, 3.736], [10.383, 1.825, 2.353], [4.54, 0.557, 9.258], [9.783, 2.558, 5.179]], "Zr": [[0.79, 6.457, 6.039], [2.953, 4.161, 4.913], [4.682, 2.47, 10.441], [5.744, 10.248, 10.424], [5.618, 10.729, 7.486], [7.099, 8.435, 4.753]]}}, "structure_relaxed_by_dft": {"cubic_cell_side_angstrom": 10.725, "positions_angstrom": {"Hf": [[6.356, 6.91, 7.652], [2.427, 2.341, 7.571], [0.658, 1.925, 4.063], [0.966, 9.21, 4.159], [0.398, 10.466, 7.302], [5.892, 3.223, 6.731], [8.233, 5.625, 10.0], [2.377, 0.249, 9.943], [3.346, 10.192, 2.117], [3.829, 6.959, 3.663], [6.184, 7.431, 0.855], [8.563, 1.02, 5.753], [3.355, 5.096, 0.993], [7.971, 2.329, 9.315], [8.727, 3.289, 1.766], [0.5, 4.601, 10.037], [8.257, 5.416, 4.526], [0.447, 5.477, 2.352], [3.875, 0.848, 5.01], [5.834, 3.654, 3.258], [10.125, 3.631, 6.97], [8.487, 9.169, 8.746], [6.901, 0.241, 2.571], [3.182, 8.62, 7.567], [10.305, 0.284, 0.857], [9.025, 8.385, 1.88], [0.664, 7.856, 10.025], [3.161, 5.441, 8.386]], "O": [[10.485, 8.775, 8.3], [1.119, 4.463, 5.963], [6.552, 1.203, 6.051], [2.137, 6.114, 10.21], [2.384, 8.922, 9.436], [4.898, 0.224, 3.306], [10.279, 6.282, 9.533], [2.665, 8.601, 3.226], [6.016, 2.579, 8.771], [1.793, 6.93, 7.805], [9.153, 1.884, 0.176], [7.122, 8.826, 10.337], [1.63, 3.577, 3.509], [4.29, 6.866, 7.535], [9.73, 4.495, 3.351], [7.075, 6.652, 5.73], [4.194, 9.886, 6.162], [4.334, 1.622, 6.93], [4.594, 5.09, 4.004], [1.591, 10.233, 0.999], [6.427, 4.936, 7.628], [2.327, 0.186, 7.8], [7.036, 9.015, 6.878], [3.672, 0.903, 0.763], [4.105, 4.462, 9.891], [0.391, 0.455, 9.645], [6.242, 6.341, 9.908], [7.334, 4.799, 2.66], [1.48, 8.911, 6.188], [7.344, 2.174, 2.923], [7.26, 0.242, 8.983], [7.827, 10.423, 4.35], [6.949, 8.751, 2.431], [9.095, 10.667, 7.324], [2.274, 2.087, 5.491], [2.369, 5.953, 2.573], [4.684, 9.042, 1.004], [6.938, 3.932, 5.093], [4.682, 6.456, 1.753], [10.678, 0.11, 5.227], [9.464, 3.937, 8.962], [8.121, 6.776, 0.915], [1.46, 4.139, 8.339], [5.051, 8.996, 8.557], [2.719, 6.283, 5.258], [3.747, 4.022, 6.975], [0.402, 7.236, 4.229], [1.495, 4.172, 1.001], [8.175, 7.183, 8.519], [6.222, 1.148, 0.703], [5.223, 8.122, 4.376], [9.592, 5.478, 6.147], [2.763, 2.267, 9.566], [8.463, 10.433, 1.49], [9.774, 9.061, 10.654], [7.469, 3.786, 0.006], [0.425, 1.906, 7.374], [8.279, 2.586, 7.244], [4.576, 3.516, 1.571], [0.12, 7.192, 1.326], [4.626, 2.709, 4.657], [10.453, 9.604, 2.682], [2.195, 0.343, 3.712], [9.778, 4.723, 0.79], [8.554, 7.314, 3.715], [10.355, 1.812, 2.351], [4.526, 0.563, 9.219], [9.78, 2.567, 5.167]], "Zr": [[0.784, 6.489, 6.041], [2.939, 4.17, 4.909], [4.704, 2.473, 10.419], [5.694, 10.211, 10.395], [5.63, 10.72, 7.469], [7.091, 8.434, 4.727]]}}, "run_times": ["melt and quench on the learned potential PET-MAD-S 1.6 (with VASP's single points, to correct its pressure), 6 runs (99 to 102 atoms): 6,706 to 9,769 s each on 4 vCPUs (AMD EPYC, Intel Xeon).", "r²SCAN+rVV10 relaxation in VASP, 6 runs (99 to 102 atoms): 361 to 1,533 s each on 16 vCPUs (AMD EPYC, Intel Xeon).", "r²SCAN response to a field in VASP, 4 runs (99 to 102 atoms): 930 to 2,171 s each on 16 vCPUs (AMD EPYC, Intel Xeon).", "r²SCAN+rVV10 force constants in VASP, 4 runs (99 to 102 atoms): 468 to 3,378 s each on 16 vCPUs (AMD EPYC).", "r²SCAN+rVV10 elastic constants in VASP, 6 runs (99 to 102 atoms): 842 to 2,136 s each on 16 vCPUs (AMD EPYC, Intel Xeon).", "HSE06 levels in VASP, 4 runs (99 to 102 atoms): 185 to 422 s each on 16 vCPUs (AMD EPYC, Intel Xeon).", "r²SCAN optical spectrum in VASP, 4 runs (99 to 102 atoms): 508 to 1,125 s each on 16 vCPUs (AMD EPYC, Intel Xeon)."]}